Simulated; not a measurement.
{"formula": "RhPdAs", "space_group": "F-43m", "property": "Bader charges", "method": {"name": "r²SCAN, with Bader's analysis of the density", "program": "our DFT code", "known_error": "In our tests on over 100 crystals, our DFT code's and VASP's mean charges of an element differed by 0.01 e in the median, and by about 0.3 e at most, in perchlorates, where our DFT code's match a calculation with all the electrons."}, "notes": ["A Bader charge is not an oxidation state: in a salt it's usually smaller, and in an alloy it also counts how the atoms share the space.", "Our own script averages the atoms' charges, and gives any maximum of the density on a bond between two like atoms of a non-metal or metalloid to those atoms.", "Electrons between the atoms, as in an electride, count as an atom's unless the density has a maximum there."], "caution": "The crystal's structure or ground state is in some doubt; see the notes after the results.", "values": {"mean_charges_e": {"Rh": -0.08, "Pd": -0.08, "As": 0.16}, "mean_basin_volumes_Å3": {"Rh": 17.1, "Pd": 16.7, "As": 14.2}}, "structure": {"cell": {"a": 5.772}, "sites": [["Rh", "4a", 0, 0, 0], ["Pd", "4b", 0.5, 0.5, 0.5], ["As", "4c", 0.25, 0.25, 0.25]], "relaxed_in": "r²SCAN", "starting_structure": "a calculated one from the Alexandria database"}, "ground_state": {"method": "r²SCAN", "program": "our DFT code", "energy_above_hull_meV_per_atom": 85, "magnetic_order": "none"}, "notes_on_the_results": {"notes": ["The remaining notes are on the crystal's structure and ground state.", "The crystal lies 85 meV per atom above another structure of this formula, one from our own calculations in space group Pnma."]}, "run_times": {"this_property": ["Our DFT code, r²SCAN single point with Bader charges (3 atoms, 16×16×16 k-mesh): 12 s on 4 vCPUs (Intel Xeon)."]}}